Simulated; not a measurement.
{"formula": "YAl3N4", "space_group": "Cm", "property": "a dopant's or impurity's charge states, levels and formation energy", "of": {"defect": "Cd on Y's site"}, "series": ["Guests on Y's site in YAl3N4 (Cm)", "Cd on Y's site in different crystals"], "results": {"r²SCAN": {"method": {"name": "r²SCAN supercell at one k-point, searched from several starting structures in PBEsol, corrected for its size, and set against HSE06's band edges, with the energies of the states that are stable or nearly so from a larger supercell of 144 atoms", "program": "VASP 6.6.1 for the supercells and the alignment of the band edges, and our DFT code for the host's permittivities, gap in HSE06 and competing phases, with our own scripts for the search, the relaxations and the size correction", "known_error": "As it's run here, 23 levels of single acceptors were 0.20 eV from measured ones on average, or 48% of their mean depth, and mostly too deep. It gave no value for 1 more, which may be the harder ones. The tests of the method as it's run here weren't blind: the calculation, and our rules for which values count, were refined after results on those cases had been seen, though nothing was fitted to them. With earlier builds and no larger supercell, a blind test missed our pass mark on 15 acceptors, whose depths were 0.20 eV from measured ones on average (75% of the mean depth), and mostly too large. Formation energies were checked only for 8 interstitial 3d metals in Si, and were 0.43 eV (16%) from measured ones on average, and mostly too low.", "formation_energies": "They are VASP's, all lowered by 0.08 eV, which is our DFT code's difference from it on single points at a charge of −1, each with its own elements. That is because VASP's PAW files here are lighter. At a charge of +3 the shifted energy still lies about 0.10 eV above our DFT code's."}, "values": {"host_band_gap_in_HSE06_eV": 3.71, "stable_charges": null, "transition_levels": [{"charges": "+2/+1", "above_valence_band_eV": null, "below_conduction_band_eV": null}, {"charges": "+1/0", "above_valence_band_eV": null, "below_conduction_band_eV": null}, {"charges": "0/-1", "above_valence_band_eV": 1.22, "below_conduction_band_eV": 2.49}], "formation_energy_with_fermi_level_at_valence_band_top_eV": {"+2": 0.64, "+1": null, "0": 1.57, "-1": 2.79}, "formation_energy_with_fermi_level_in_mid_gap_eV": 0.94, "growth_for_these_energies": {"favours_the_defect": "most", "chemical_potentials_from_elements_at_0_K_eV": {"Cd": 0.0, "Y": -2.89}, "in_equilibrium_with": ["the phases into which the crystal would decompose, in its place", "elemental Cd", "N₂ gas at 1000 K and 1 bar", "solid YN from the Materials Project"]}, "unpaired_electrons": {"+2": 1, "+1": 0, "0": 1, "-1": 0}, "capture_of_a_carrier": {"charge_before": 0, "captures": "electron", "zero_phonon_line_eV": 2.49, "relaxation_energy_eV": 0.52, "mean_phonon_energy_meV": 70, "huang_rhys_factor": 7.4, "classical_barrier_to_nonradiative_capture_eV": 1.87, "emission_peak_if_radiative_eV": 1.97, "emission_width_at_300_K_eV": 0.48}}, "bader_charges": {"method": "Bader's partition of r²SCAN's density in our DFT code, on VASP's structures and spins, in units of e. They are usually much smaller than formal charges.", "by_the_cell's_charge": {"+3": {"guest": 0.93, "atom_that_it_replaces": 1.93, "nearest_neighbours": [{"element": "N", "count": 4, "mean_charge": -1.82, "in_the_perfect_crystal": -2.27}]}, "+2": {"guest": 0.82, "atom_that_it_replaces": 1.93, "nearest_neighbours": [{"element": "N", "count": 4, "mean_charge": -1.69, "in_the_perfect_crystal": -2.27}]}, "0": {"guest": 0.93, "atom_that_it_replaces": 1.93, "nearest_neighbours": [{"element": "N", "count": 4, "mean_charge": -2.08, "in_the_perfect_crystal": -2.27}]}, "−1": {"guest": 0.91, "atom_that_it_replaces": 1.93, "nearest_neighbours": [{"element": "N", "count": 4, "mean_charge": -2.2, "in_the_perfect_crystal": -2.27}]}}}, "second_code": {"method": "Our DFT code repeated the stable states in r²SCAN as single points on VASP's structures and spins, with its own PAW files and its own energies of the elements. It then searched each for a lower electronic state, with the spin free and the atoms held. The structures, the band edges, any change in a larger supercell and any hydrogen-like estimate are taken from the first calculation, so those aren't checked.", "levels_above_valence_band": {"(0/−1)": {"VASP_eV": 1.22, "dft_eV": 1.22, "difference_as_percent_of_the_gap": 0.0}}, "formation_energy_from_the_elements_in_mid_gap": {"VASP_eV": 3.91, "dft_eV": 3.83, "difference_as_percent": -2.1}, "search_by_charge": {"+3": "It found no state more than 0.05 eV lower.", "+2": "It found no state more than 0.05 eV lower.", "0": "It found no state more than 0.05 eV lower.", "−1": "It found no state more than 0.05 eV lower."}}, "g0w0": {"method": "Our DFT code ran G₀W₀ from r²SCAN, without spin–orbit coupling, on the host's own cell, with a k-mesh of 4×3×4, and on the defect's closed shells, with the supercell's 72 sites and one k-point. A closed shell's quasiparticle gives the level with the atoms held, and our own code corrects that for the cell's size, taking its charge as a point. VASP's energy of the relaxation that follows is added where an electron leaves, and subtracted where one arrives. A level that takes several electrons at once is the mean of its steps. These levels weren't converged in the cell's size or checked against measurements, and a d or f level can depend strongly on the functional from which G₀W₀ starts.", "host's_gap_eV": 4.09, "levels": {"(0/−1)": {"r²SCAN's_level_as_percent_of_HSE06's_gap": 33, "G₀W₀'s_level_above_its_valence_band_eV": 1.04, "as_percent_of_its_gap": 25, "steps": [{"from_charge": -1, "to_charge": 0, "G₀W₀'s_level_with_the_atoms_held_eV": 0.63, "r²SCAN's_relaxation_energy_eV": 0.39, "change_in_a_larger_supercell_eV": 0.03}]}}}}, "HSE06": {"method": {"name": "HSE06 supercell at one k-point, with the atoms relaxed from where r²SCAN left them after a search in PBEsol, and from its own state with a further hole, and corrected for its size, with r²SCAN's changes of energy in a larger supercell of 144 atoms", "program": "Our DFT code, after the semilocal runs in VASP 6.6.1, with our own scripts for the search, the relaxations and the size correction", "known_error": "As it's run here, 22 levels of single acceptors were 0.12 eV from measured ones on average, or 29% of their mean depth. It gave no value for 2 more, which may be the harder ones. The tests of the method as it's run here weren't blind: the calculation, and our rules for which values count, were refined after results on those cases had been seen, though nothing was fitted to them."}, "values": {"host_band_gap_eV": 3.73, "stable_charges": null, "transition_levels": [{"charges": "+2/0", "above_valence_band_eV": null, "below_conduction_band_eV": null}, {"charges": "0/-1", "above_valence_band_eV": 0.98, "below_conduction_band_eV": 2.75}], "capture_of_a_carrier": {"charge_before": 0, "captures": "electron", "zero_phonon_line_eV": 2.75, "relaxation_energy_eV": 0.6, "mean_phonon_energy_meV": 69, "huang_rhys_factor": 8.7, "classical_barrier_to_nonradiative_capture_eV": 1.92, "emission_peak_if_radiative_eV": 2.15, "emission_width_at_300_K_eV": 0.52}}, "second_code": {"method": "For a random sample, VASP repeated this study in HSE06 with its own PAW files, from the same structures of r²SCAN's, which it relaxed. It shares the host's gap, the step from the supercell's k-point to the valence-band top, the permittivity and r²SCAN's changes in a larger supercell. But for any start with a further hole, it tried only the spins that r²SCAN had, and made no search for a lower state.", "levels_above_valence_band": {"(0/−1)": {"dft_eV": 0.98, "VASP_eV": 0.98, "difference_as_percent_of_the_gap": 0.1}}}}, "DD-RSH-CAM": {"method": {"name": "DD-RSH-CAM supercell at one k-point, with the atoms relaxed from where r²SCAN left them after a search in PBEsol, and from its own state with a further hole, and corrected for its size, with r²SCAN's changes of energy in a larger supercell of 144 atoms", "program": "Our DFT code, after the semilocal runs in VASP 6.6.1, with our own scripts for the search, the relaxations and the size correction", "known_error": "As it's run here, 20 levels of single acceptors were 0.53 eV from measured ones on average, or 122% of their mean depth, and mostly too deep. We count that as a miss. It gave no value for 4 more, which may be the harder ones. The tests of the method as it's run here weren't blind: the calculation, and our rules for which values count, were refined after results on those cases had been seen, though nothing was fitted to them."}, "values": {"host_band_gap_eV": 4.26, "stable_charges": null, "transition_levels": [{"charges": "0/-1", "above_valence_band_eV": 1.43, "below_conduction_band_eV": 2.83}], "capture_of_a_carrier": {"charge_before": 0, "captures": "electron", "zero_phonon_line_eV": 2.83, "relaxation_energy_eV": 0.64, "mean_phonon_energy_meV": 68, "huang_rhys_factor": 9.4, "classical_barrier_to_nonradiative_capture_eV": 1.86, "emission_peak_if_radiative_eV": 2.19, "emission_width_at_300_K_eV": 0.53}}, "second_code": {"method": "For a random sample, VASP repeated this study in DD-RSH-CAM with its own PAW files, from the same structures of r²SCAN's, which it relaxed. It shares the host's gap, the step from the supercell's k-point to the valence-band top, the permittivity and r²SCAN's changes in a larger supercell. But for any start with a further hole, it tried only the spins that r²SCAN had, and made no search for a lower state.", "levels_above_valence_band": {"(0/−1)": {"dft_eV": 1.43, "VASP_eV": 1.44, "difference_as_percent_of_the_gap": 0.2}}}}}, "agreement": "This defect has no settled list of stable charges in r²SCAN, HSE06 or DD-RSH-CAM, so the functionals aren't compared on those, or on whether it has donor or acceptor levels. The one level that can be compared is (0/−1): r²SCAN, HSE06 and DD-RSH-CAM put it 33%, 26% and 34% of the way up their gaps, and differ by 8% of the gap. Levels that aren't settled in r²SCAN and HSE06 are left out of this comparison, and may differ more. These results aren't independent: the hybrids start from r²SCAN's structures and spins, from each other's, or from their own with a further hole, and try no other charge, and r²SCAN takes HSE06's band edges.", "formation_energy_from_the_elements_in_mid_gap": {"about": "The guest comes from its element at 0 K, and any atom that it replaces returns to its own, so no compound limits their chemical potentials. The Fermi level is in the middle of HSE06's gap, and each method has its own lowest charge there. The elements have r²SCAN's structures and magnetic orders in each method, but for weak moments and moves worth under 0.05 eV, and any change that r²SCAN found in a larger supercell is added in each, unless the notes on HSE06 say otherwise. Unless it's noted otherwise, the r²SCAN and rev-vdW-DF2 values are VASP's, shifted by our DFT code's difference from it on single points in r²SCAN. The HSE06 value comes from the same code and supercells as its levels, with no dispersion forces. The rev-vdW-DF2 value comes from single points in VASP on r²SCAN's structures and spins, at each charge within 0.5 eV of the lowest in r²SCAN. HSE06's and rev-vdW-DF2's formation energies haven't been checked against measurements.", "r²SCAN": {"program": "VASP, shifted towards our DFT code", "charge": -1, "energy_eV": 3.83}, "HSE06": {"no_value": "It isn't settled in this method."}, "rev-vdW-DF2": {"program": "VASP, shifted towards our DFT code", "charge": -1, "energy_eV": 3.67}, "agreement": {"on_the_sign": "they agree", "spread_eV": 0.16, "spread_as_percent_of_the_mean_size": 4}}, "explaining_quantities": {"about": "These are for the first supercell, and the charges that came out stable, except those whose energy is only an estimate. Each functional relaxes from the last one's structure, and stops once it's predicted to gain under 8 meV more (16 in r²SCAN, after its first step), so distances may be a few hundredths of an Å off its own minimum, or still the last one's. One k-point can split bonds that should be equal, by as much as 6% for a soft centre in a narrow gap, and so a splitting of that size doesn't show a real distortion. A guest's move off its site may be false too. Orbitals are Kohn–Sham ones at the supercell's one k-point, which misses the band edges, and count from that functional's own valence-band top with no correction for the cell's charge, so they aren't transition levels. The nearest atoms needn't all be bonded.", "host_band_edges_on_r²SCAN's_structure_with_the_mean_potentials_aligned": {"r²SCAN": {"valence_band_top_eV": 0.0, "conduction_band_bottom_eV": 2.99}, "HSE06": {"valence_band_top_eV": -0.67, "conduction_band_bottom_eV": 3.04}}, "host_static_permittivity_in_r²SCAN_principal_values": [9.7, 9.8, 11.6], "r²SCAN": {"moments_and_shares": "within VASP's atomic spheres", "nearest_atoms_of_the_replaced_atom_Å": {"N": [2.13, 2.13, 2.2, 2.21]}, "by_charge": {"+3": {"is_settled": false, "nearest_atoms_Å": {"N": [2.1, 2.17, 2.19, 2.36]}, "guest_off_its_site_Å": 0.38, "largest_move_of_a_host_atom_Å": 1.47, "the_cell's_moment_μB": 2, "moment_on_the_guest_μB": 0.02, "highest_filled_orbital": {"eV": -0.07, "percent_on_the_guest": 2}, "lowest_empty_orbital": {"eV": 0.92, "percent_on_the_guest": 8}}, "+2": {"is_settled": false, "nearest_atoms_Å": {"N": [2.05, 2.06, 2.26, 2.26]}, "guest_off_its_site_Å": 0.6, "largest_move_of_a_host_atom_Å": 0.93, "the_cell's_moment_μB": 1, "moment_on_the_guest_μB": 0.03, "highest_filled_orbital": {"eV": -0.04, "percent_on_the_guest": 0}, "lowest_empty_orbital": {"eV": 0.93, "percent_on_the_guest": 9}}, "0": {"is_settled": false, "nearest_atoms_Å": {"N": [2.15, 2.15, 2.16, 2.17]}, "guest_off_its_site_Å": 0.15, "largest_move_of_a_host_atom_Å": 0.15, "the_cell's_moment_μB": 1, "moment_on_the_guest_μB": 0.04, "highest_filled_orbital": {"eV": 0.03, "percent_on_the_guest": 6}, "lowest_empty_orbital": {"eV": 0.52, "percent_on_the_guest": 8}}, "-1": {"is_settled": false, "no_atom_moved_in_this_functional": true, "nearest_atoms_Å": {"N": [2.16, 2.16, 2.2, 2.21]}, "guest_off_its_site_Å": 0.09, "largest_move_of_a_host_atom_Å": 0.07, "the_cell's_moment_μB": 0, "highest_filled_orbital": {"eV": 0.3, "percent_on_the_guest": 8}, "lowest_empty_orbital": {"eV": 3.79, "percent_on_the_guest": 1}}}}, "HSE06": {"moments_and_shares": "Hirshfeld's and Voronoi's, in our DFT code", "nearest_atoms_of_the_replaced_atom_Å": {"N": [2.12, 2.12, 2.19, 2.21]}, "by_charge": {"+3": {"is_settled": false, "nearest_atoms_Å": {"N": [2.09, 2.16, 2.18, 2.39]}, "guest_off_its_site_Å": 0.42, "largest_move_of_a_host_atom_Å": 1.44, "the_cell's_moment_μB": 2, "moment_on_the_guest_μB": 0.06, "highest_filled_orbital": {"eV": -0.06, "percent_on_the_guest": 2}, "lowest_empty_orbital": {"eV": 2.02, "percent_on_the_guest": 9}}, "+2": {"is_settled": false, "nearest_atoms_Å": {"N": [2.04, 2.05, 2.26, 2.26]}, "guest_off_its_site_Å": 0.61, "largest_move_of_a_host_atom_Å": 0.94, "the_cell's_moment_μB": 1, "moment_on_the_guest_μB": 0.07, "highest_filled_orbital": {"eV": -0.03, "percent_on_the_guest": 1}, "lowest_empty_orbital": {"eV": 1.93, "percent_on_the_guest": 10}}, "0": {"is_settled": false, "nearest_atoms_Å": {"N": [2.13, 2.14, 2.15, 2.16]}, "guest_off_its_site_Å": 0.17, "largest_move_of_a_host_atom_Å": 0.17, "the_cell's_moment_μB": 1, "moment_on_the_guest_μB": 0.05, "highest_filled_orbital": {"eV": 0.05, "percent_on_the_guest": 5}, "lowest_empty_orbital": {"eV": 1.36, "percent_on_the_guest": 6}}, "-1": {"is_settled": false, "nearest_atoms_Å": {"N": [2.14, 2.14, 2.19, 2.19]}, "guest_off_its_site_Å": 0.08, "largest_move_of_a_host_atom_Å": 0.07, "the_cell's_moment_μB": 0, "highest_filled_orbital": {"eV": 0.31, "percent_on_the_guest": 7}, "lowest_empty_orbital": {"eV": 4.58, "percent_on_the_guest": 1}}}}, "DD-RSH-CAM": {"moments_and_shares": "Hirshfeld's and Voronoi's, in our DFT code", "nearest_atoms_of_the_replaced_atom_Å": {"N": [2.12, 2.12, 2.19, 2.21]}, "by_charge": {"+3": {"is_settled": false, "nearest_atoms_Å": {"N": [2.09, 2.15, 2.19, 2.39]}, "guest_off_its_site_Å": 0.43, "largest_move_of_a_host_atom_Å": 1.44, "the_cell's_moment_μB": 2, "moment_on_the_guest_μB": 0.05, "highest_filled_orbital": {"eV": -0.05, "percent_on_the_guest": 2}, "lowest_empty_orbital": {"eV": 2.95, "percent_on_the_guest": 10}}, "0": {"is_settled": false, "nearest_atoms_Å": {"N": [2.15, 2.15, 2.16, 2.16]}, "guest_off_its_site_Å": 0.17, "largest_move_of_a_host_atom_Å": 0.17, "the_cell's_moment_μB": 1, "moment_on_the_guest_μB": 0.04, "highest_filled_orbital": {"eV": 0.16, "percent_on_the_guest": 5}, "lowest_empty_orbital": {"eV": 2.27, "percent_on_the_guest": 6}}, "-1": {"is_settled": false, "nearest_atoms_Å": {"N": [2.15, 2.15, 2.2, 2.2]}, "guest_off_its_site_Å": 0.07, "largest_move_of_a_host_atom_Å": 0.06, "the_cell's_moment_μB": 0, "highest_filled_orbital": {"eV": 0.31, "percent_on_the_guest": 6}, "lowest_empty_orbital": {"eV": 5.19, "percent_on_the_guest": 1}}}}}, "structure": {"host": {"relaxed_in": "r²SCAN", "relaxed_by": "our DFT code", "cell": {"a": 11.845, "b": 3.271, "c": 5.736, "beta": 118.34}, "sites": [["Y", "2a", 0, 0, 0], ["Al", "2a", 0.2359, 0, 0.8852], ["Al", "2a", 0.4979, 0, 0.4855], ["Al", "2a", 0.7508, 0, 0.414], ["N", "2a", 0.053, 0, 0.6809], ["N", "2a", 0.3036, 0, 0.2896], ["N", "2a", 0.5731, 0, 0.2669], ["N", "2a", 0.7878, 0, 0.784]], "starting_structure": "an ordered model of a disordered alloy, made by putting other elements into a structure from the Materials Project or the Crystallography Open Database and relaxing it with the learned potential PET-OMat"}, "defect_in_r²SCAN": {"supercell_vectors_Å": [[0.0, -9.812, 0.0], [9.133, 0.0, 5.029], [-8.634, -4.906, 5.067]], "the_16_nearest_atoms_from_the_guest_by_charge_Å": {"+3, not settled": [["N", 0.24, 1.46, 1.49], ["N", 1.57, -0.26, -1.47], ["N", -1.96, -0.3, -0.93], ["N", 1.6, -1.16, 1.29], ["Al", -2.6, 1.5, -0.23], ["Al", -1.03, -0.28, -2.83], ["N", 2.61, -0.33, 1.5], ["Y", 0.31, -3.11, 0.45], ["Al", 1.52, 1.39, -2.4], ["Y", 0.25, 3.17, 0.18], ["Al", -1.17, 1.44, 2.64], ["Al", -2.61, -1.98, -0.27], ["Al", 3.23, -0.26, -0.59], ["Al", 1.88, 1.52, 2.3], ["Al", 1.54, -1.92, -2.38], ["N", -1.69, 3.03, -0.86]], "+2, not settled": [["N", 1.74, -0.01, -1.08], ["N", -1.97, 0.0, -0.63], ["N", 0.29, 0.72, 2.12], ["N", 0.29, -0.73, 2.12], ["Al", -1.27, -0.01, -2.49], ["Al", 1.49, 1.64, -2.04], ["Al", 1.49, -1.65, -2.04], ["Y", 0.15, 3.01, 0.78], ["Y", 0.15, -3.01, 0.77], ["Al", -2.72, 1.64, 0.03], ["Al", -2.72, -1.64, 0.03], ["Al", 3.3, 0.0, 0.02], ["N", -0.27, 1.62, -3.06], ["N", -0.27, -1.64, -3.07], ["Al", -1.34, 1.47, 3.09], ["N", 1.51, 3.21, -0.94]], "0, not settled": [["N", 0.22, -1.5, 1.53], ["N", 0.22, 1.49, 1.53], ["N", -1.92, 0.0, -1.01], ["N", 1.57, 0.0, -1.49], ["Al", -1.3, 0.0, -2.83], ["Y", 0.08, 3.17, 0.15], ["Y", 0.09, -3.17, 0.15], ["Al", 3.15, 0.0, -0.43], ["Al", -2.74, 1.63, -0.44], ["Al", -2.74, -1.63, -0.44], ["Al", 1.42, 1.62, -2.46], ["Al", 1.43, -1.62, -2.47], ["Al", -1.31, -1.58, 2.59], ["Al", -1.31, 1.58, 2.59], ["N", 2.94, 0.0, 1.61], ["Al", 1.95, -1.57, 2.24]], "-1, not settled": [["N", 0.21, -1.6, 1.43], ["N", 0.21, 1.6, 1.43], ["N", -1.93, 0.0, -1.07], ["N", 1.56, 0.0, -1.56], ["Al", -1.3, 0.0, -2.88], ["Al", 3.13, 0.0, -0.49], ["Y", 0.07, 3.2, 0.05], ["Y", 0.07, -3.21, 0.06], ["Al", -2.74, -1.62, -0.5], ["Al", -2.74, 1.63, -0.5], ["Al", -1.27, 1.6, 2.5], ["Al", -1.27, -1.61, 2.5], ["Al", 1.9, 1.6, 2.14], ["Al", 1.9, -1.6, 2.14], ["N", 2.92, 0.0, 1.56], ["Al", 1.42, 1.62, -2.52]]}}}, "notes": {"on all the methods": ["Charges from +3 to −1 were calculated, in a supercell of 72 atoms whose images lie 9.8 Å apart. There, at one mean-value k-point, away from Γ, VASP relaxed 80 defect structures with PBEsol, and then, with r²SCAN, the best at each charge that the defect held. A relaxation stops, often at its first step in the second functional, once it is predicted to gain under 4 meV more in the first or 8 meV in the second (16 after its first step), and that gain is counted. One that runs out of steps may have up to 50 meV left. The size correction (after Kumagai and Oba) uses a static permittivity of 9.7 to 11.6 by axis. Of the structures in PBEsol, 44 began from random distortions, at charges of +3, +2, +1, 0 and −1, and 30 of these came to no usable end. Where PBEsol left other forms near the best there, the lowest few were relaxed in r²SCAN too. Last, six in PBEsol began from the best structure of a nearby charge. That stage found no clearly lower state that is counted.", "Only the nearest neighbours are listed, so longer bonds may be left out.", "Every value leaves out spin–orbit coupling, which in r²SCAN hardly changes the host's gap.", "The host was relaxed with its symmetry kept. On a coarser k-mesh that both codes took, VASP's gap with the supercell's PAW files differs from our DFT code's in HSE06 by −0.021 eV (−0.6%), and in DD-RSH-CAM by −0.032 eV (−0.8%).", "DD-RSH-CAM's share of exact exchange comes from the electronic permittivity in r²SCAN, and wasn't made self-consistent. Fitted to the screening in the random-phase approximation on r²SCAN's bands, its inverse range is 1.39 Å⁻¹.", "The search can still miss a lower structure. In 91 settled defects of a random sample, twelve further random starting structures at each charge that they held lowered the least energy at some Fermi level by over 0.1 eV in 11, in r²SCAN's first supercell. The median of those falls was 0.4 eV (17% of the gap), and the largest 1.9 eV. Counting unstable charges too, 27 of 424 states fell by over 0.1 eV. This record's values include no such further random structures.", "To scale any error here, 0.1 eV is 2.7% of this crystal's gap in HSE06. The tests and other runs of ours that the methods' notes cite mostly used earlier builds of the programs."], "on r²SCAN": ["Aligned by the mean electrostatic potential, HSE06's valence-band top lies 0.67 eV below r²SCAN's, and its conduction-band bottom 0.05 eV above r²SCAN's, whose gap is 2.99 eV with the supercell's settings. Unless it is said below, a deep level stays put while those edges move, so its depth changes by that edge's shift.", "With r²SCAN, VASP also relaxed the states that are stable or nearly so in a larger supercell, of 144 atoms whose images lie 12.4 Å apart, and corrected them likewise. That changed their energies by −0.49 eV at +3, −0.17 eV at +2, −0.21 eV at +1, −0.06 eV at 0, −0.05 eV at 0 with the hole trapped and −0.03 eV at −1. The results include those changes, while the structures and the relaxation that follows a capture are the first cell's. Any other charge takes the change of the nearest one that was repeated without a trapped carrier. Counting from the valence-band top, the first cell alone gave (+2/0) at 0.40 eV; (0/−1) at 1.19 eV. Not all of that is settled. A still larger cell might move (+3/+2) by up to as much again, either way.", "At a charge of −1, it has 4 N at 2.16 to 2.21 Å, where Y had 4 N at 2.12 to 2.21 Å. At a charge of 0, with one unpaired electron and 63% of the atoms' spin on two N, it has 4 N at 2.16 Å, where Y had 4 N at 2.12 to 2.21 Å. At a charge of +2, with one unpaired electron and 67% of the atoms' spin on two N, it has 4 N at 2.05 to 2.26 Å, where Y had 4 N at 2.12 to 2.21 Å, and lies 0.6 Å off the site, and 2 N atoms have moved 0.9 Å off their sites, and two N have formed a bond of 1.46 Å. At a charge of +3, with two unpaired electrons and 78% of the atoms' spin on two N, it has 4 N at 2.10 to 2.36 Å, where Y had 4 N at 2.12 to 2.21 Å, and lies 0.4 Å off the site, and one N atom has moved 1.5 Å off its site, and two N have formed a bond of 1.32 Å.", "These energies put the crystal 276 meV per atom above its competing phases of other formulas, so it is taken as level with them, which narrows the chemical potentials' range or fixes them.", "At a charge of 0 the defect can capture an electron from the conduction-band bottom, which frees 2.49 eV. The atoms then move, by 1.5 amu^½ Å in mass-weighted distance, and give 0.52 eV to phonons, so the emission peaks at 1.97 eV. Of that relaxation, 0.20 eV is the correction for the cell's size, mostly for the ions' polarisation beyond it. The motion and its forces are only those within the cell. By the forces that set off that motion, the phonons' mean energy is 70 meV, and so the Huang–Rhys factor is 7.4. That makes the band 0.45 eV wide at half its height in the cold, and 0.48 eV at 300 K. The two states' parabolas cross 1.9 eV up, which is the classical barrier to capture without light. Any error in HSE06's gap passes into these energies. Stiff modes rule the phonons' mean energy, so the Huang–Rhys factor is a lower bound. In our tests of an earlier version of this method in GaN, emission peaks were 0.15 to 0.9 eV too low, or 4 to 26% of its gap.", "At a charge of +3 the last hole lies on the host, is repelled by the defect, and is bound by less than the valence-band top moves from r²SCAN to HSE06, so that charge isn't counted. The closed shell at a charge of +1 came out unstable beside a stable open one, from whose structure it may not have been started. So a lower form or spin of it may have been missed, and its energy and levels aren't settled. Whether a charge more positive than +2 is stable isn't known, since that turns on an energy that this method can't give.", "These numbers aren't settled, and are only for information. The charges that came out stable are +3, +2, 0 and −1. With the Fermi level at the valence-band top, the formation energy came out at 0.44 eV at a charge of +3 and 1.29 eV at +1. Counted from the valence-band top, the runs put the level (+3/+2) at 0.20 eV and the level (+2/0) at 0.46 eV.", "N₂ is taken as no richer than at 1000 K and 1 bar, and all else is at 0 K. With the Fermi level less than 0.92 eV below the conduction-band bottom its energy is below zero, so it would form until it had pushed the Fermi level back. No growth is in equilibrium with so unstable a crystal. ", "Its structure at a charge of +1 isn't described here, and may differ by bonds that are broken or made. HSE06 often makes so wide a gap too narrow, by a few tenths of an eV or, in the widest, by over 2 eV, so levels may lie further from one edge or both than is given, and one just inside the true gap may be missed. The edges' error also passes into the formation energies of charged states, and of those with a shallow or localised carrier.", "The chemical potentials rest on energies at 0 K in r²SCAN, by our DFT code, of the elements, the host and any competing phases, each relaxed within its symmetry and searched for lower magnetic states in small cells. Those phases were picked from lists of known and predicted crystals by earlier calculations and learned potentials' estimates, so one may have been missed. Unmeasured cells that seem to be only the host with a little of the guest weren't counted."], "on HSE06": ["Our DFT code then relaxed the perfect cell and seven of the defect's structures in HSE06, on the same lattice. The perfect cell's atoms moved by up to 0.01 Å, which gained 0.02 eV, and the defect's structures were given the same moves beforehand. The valence-band top and the gap of 3.73 eV are HSE06's by our DFT code for the crystal's own cell, whose atoms were relaxed likewise, but on a k-mesh and with its symmetry kept. That widened the gap by 0.02 eV.", "The study in r²SCAN has these doubts. At a charge of +3 the last hole lies on the host, is repelled by the defect, and is bound by less than the valence-band top moves from r²SCAN to HSE06, so that charge isn't counted. The closed shell at a charge of +1 came out unstable beside a stable open one, from whose structure it may not have been started. So a lower form or spin of it may have been missed, and its energy and levels aren't settled. Whether a charge more positive than +2 is stable isn't known, since that turns on an energy that this method can't give. But for a further hole, the hybrid started only from its structures, so a level beside a charge of +1 isn't settled here either.", "A charge of +3 isn't counted, since in r²SCAN the last carrier at +3 lies on the host, and is repelled by the defect.", "At each structure's end our DFT code searched for a lower electronic state, with the net spin free. The atoms were held in that search, so it can miss a state that is lower only once they have moved. For the states that count it found none more than 0.03 eV lower.", "At a charge of +1 the defect was also relaxed from this hybrid's state at a charge of 0, with a further hole put on another N nearby, which gave no clearly lower state with that hole trapped.", "With r²SCAN, VASP also relaxed the states that are stable or nearly so in a larger supercell, of 144 atoms whose images lie 12.4 Å apart, and corrected them likewise. That changed their energies by −0.49 eV at +3, −0.17 eV at +2, −0.21 eV at +1, −0.06 eV at 0 and −0.03 eV at −1. HSE06 wasn't run in that cell, and its energies at those charges are given the same changes. A still larger cell might move a level by up to as much again, either way. Any other charge takes the change of the nearest one that was repeated without a trapped carrier. Where its own hole is spread and not trapped, that state takes the change of the one without it.", "As the Fermi level rises through the gap, the defect's charge seems to go from +3 to +2, then 0, then −1. (+3/+2) isn't settled, and came out 0.32 eV above the valence-band top and 3.41 eV below the conduction-band bottom. (+2/0) isn't settled, and came out 0.51 eV above the valence-band top and 3.22 eV below the conduction-band bottom. It takes more than one electron at once, but there the charge +1 lies 0.06 eV higher, so near that a negative U isn't shown. (0/−1) lies 0.98 eV above the valence-band top and 2.75 eV below the conduction-band bottom.", "Counting from the valence-band top, the study from r²SCAN's energies, in HSE06's gap of 3.71 eV on r²SCAN's structure, has (+3/+2) at 0.20 eV; (+2/0) at 0.46 eV; (0/−1) at 1.22 eV. Not all of that study's levels are settled.", "At a charge of −1, it has 4 N at 2.14 to 2.19 Å, where Y had 4 N at 2.12 to 2.21 Å. At a charge of 0, with one unpaired electron and 70% of the atoms' spin on two N, it has 4 N at 2.15 Å, where Y had 4 N at 2.12 to 2.21 Å. At a charge of +2, with one unpaired electron and 67% of the atoms' spin on two N, it has 4 N at 2.04 to 2.26 Å, where Y had 4 N at 2.12 to 2.21 Å, and lies 0.6 Å off the site, and 2 N atoms have moved 0.9 Å off their sites, and two N have formed a bond of 1.44 Å. At a charge of +3, with two unpaired electrons and 72% of the atoms' spin on two N, it has 4 N at 2.09 to 2.39 Å, where Y had 4 N at 2.12 to 2.21 Å, and lies 0.4 Å off the site, and one N atom has moved 1.4 Å off its site, and two N have formed a bond of 1.29 Å.", "The defect's own relaxation in HSE06 gained 0.06 eV at +3, 0.03 eV at +2, 0.01 eV at +1, 0.01 eV at 0 and 0.00 eV at −1.", "At a charge of 0 the defect can capture an electron from the conduction-band bottom, which frees 2.75 eV. The atoms then move, by 1.8 amu^½ Å in mass-weighted distance, and give 0.60 eV to phonons, so the emission peaks at 2.15 eV. Of that relaxation, 0.20 eV is the correction for the cell's size, mostly for the ions' polarisation beyond it. The motion and its forces are only those within the cell. By the forces that set off that motion, the phonons' mean energy is 69 meV, and so the Huang–Rhys factor is 8.7. That makes the band 0.48 eV wide at half its height in the cold, and 0.52 eV at 300 K. The two states' parabolas cross 1.9 eV up, which is the classical barrier to capture without light. Any error in HSE06's gap passes into these energies. Stiff modes rule the phonons' mean energy, so the Huang–Rhys factor is a lower bound. This hybrid's light, as it's calculated here, wasn't checked against measurement.", "HSE06 often makes so wide a gap too narrow, by a few tenths of an eV or, in the widest, by over 2 eV, so levels may lie further from one edge or both than is given, and one just inside the true gap may be missed.", "The search can miss holes that are trapped on separate anions, and the hybrid was given a further start for them only where its notes say so, on one choice of atoms. So a state with several holes may lie lower than any here, by some tenths of an eV or more, which would move or add levels on the valence band's side.", "A further hole began with its spin parallel to the others. "], "on DD-RSH-CAM": ["Our DFT code then relaxed the perfect cell and seven of the defect's structures in DD-RSH-CAM, on the same lattice. The perfect cell's atoms moved by up to 0.01 Å, which gained 0.03 eV, and the defect's structures were given the same moves beforehand. The valence-band top and the gap of 4.26 eV are DD-RSH-CAM's by our DFT code for the crystal's own cell, whose atoms were relaxed likewise, but on a k-mesh and with its symmetry kept. That widened the gap by 0.04 eV. DD-RSH-CAM's share of exact exchange falls from 100% at short range to 20% at long range, which is the inverse of the crystal's electronic permittivity, and is half way between at 0.3 Å.", "The study in r²SCAN has these doubts. At a charge of +3 the last hole lies on the host, is repelled by the defect, and is bound by less than the valence-band top moves from r²SCAN to HSE06, so that charge isn't counted. The closed shell at a charge of +1 came out unstable beside a stable open one, from whose structure it may not have been started. So a lower form or spin of it may have been missed, and its energy and levels aren't settled. Whether a charge more positive than +2 is stable isn't known, since that turns on an energy that this method can't give. But for a further hole, the hybrid started only from its structures, so a level beside a charge of +1 isn't settled here either.", "A charge of +3 isn't counted, since in r²SCAN the last carrier at +3 lies on the host, and is repelled by the defect.", "At each structure's end our DFT code searched for a lower electronic state, with the net spin free. The atoms were held in that search, so it can miss a state that is lower only once they have moved. For the states that count it found none more than 0.03 eV lower.", "At a charge of +1 the defect was also relaxed from this hybrid's state at a charge of 0, with a further hole put on another N nearby, which gave no clearly lower state with that hole trapped.", "With r²SCAN, VASP also relaxed the states that are stable or nearly so in a larger supercell, of 144 atoms whose images lie 12.4 Å apart, and corrected them likewise. That changed their energies by −0.49 eV at +3, −0.17 eV at +2, −0.21 eV at +1, −0.06 eV at 0 and −0.03 eV at −1. DD-RSH-CAM wasn't run in that cell, and its energies at those charges are given the same changes. A still larger cell might move a level by up to as much again, either way. Any other charge takes the change of the nearest one that was repeated without a trapped carrier. Where its own hole is spread and not trapped, that state takes the change of the one without it.", "As the Fermi level rises through the gap, the defect's charge seems to go from +3 to 0, then −1. (+3/0) isn't settled, and came out 0.98 eV above the valence-band top and 3.28 eV below the conduction-band bottom. It takes more than one electron at once (negative U), and there the charge +2 lies 0.15 eV higher and +1 lies 0.25 eV higher. (0/−1) lies 1.43 eV above the valence-band top and 2.83 eV below the conduction-band bottom.", "Counting from the valence-band top, the study from r²SCAN's energies, in HSE06's gap of 3.7 eV, has (+3/+2) at 0.20 eV; (+2/0) at 0.46 eV; (0/−1) at 1.22 eV. That puts (+3/+2) 3.51 eV, (+2/0) 3.25 eV and (0/−1) 2.49 eV below HSE06's conduction-band bottom. Not all of that study's levels are settled.", "At a charge of −1, it has 4 N at 2.15 to 2.20 Å, where Y had 4 N at 2.12 to 2.21 Å. At a charge of 0, with one unpaired electron and 75% of the atoms' spin on two N, it has 4 N at 2.16 Å, where Y had 4 N at 2.12 to 2.21 Å. At a charge of +3, with two unpaired electrons and 75% of the atoms' spin on two N, it has 4 N at 2.09 to 2.39 Å, where Y had 4 N at 2.12 to 2.21 Å, and lies 0.4 Å off the site, and one N atom has moved 1.4 Å off its site, and two N have formed a bond of 1.28 Å.", "At a charge of +1 it can rearrange, but the best such structure that was found misses being stable by 0.25 eV where it comes nearest: it has 4 N at 2.07 to 2.20 Å, where Y had 4 N at 2.12 to 2.21 Å, and lies 0.6 Å off the site, and 2 N atoms have moved 0.8 Å off their sites, and two N have formed a bond of 1.64 Å.", "The defect's own relaxation in DD-RSH-CAM gained 0.11 eV at +3, 0.06 eV at +2, 0.02 eV at +1, 0.02 eV at 0 and 0.01 eV at −1.", "At a charge of 0 the defect can capture an electron from the conduction-band bottom, which frees 2.83 eV. The atoms then move, by 1.9 amu^½ Å in mass-weighted distance, and give 0.64 eV to phonons, so the emission peaks at 2.19 eV. Of that relaxation, 0.20 eV is the correction for the cell's size, mostly for the ions' polarisation beyond it. The motion and its forces are only those within the cell. By the forces that set off that motion, the phonons' mean energy is 68 meV, and so the Huang–Rhys factor is 9.4. That makes the band 0.49 eV wide at half its height in the cold, and 0.53 eV at 300 K. The two states' parabolas cross 1.9 eV up, which is the classical barrier to capture without light. Any error in DD-RSH-CAM's gap passes into these energies. Stiff modes rule the phonons' mean energy, so the Huang–Rhys factor is a lower bound. This hybrid's light, as it's calculated here, wasn't checked against measurement.", "The search can miss holes that are trapped on separate anions, and the hybrid was given a further start for them only where its notes say so, on one choice of atoms. So a state with several holes may lie lower than any here, by some tenths of an eV or more, which would move or add levels on the valence band's side.", "A further hole began with its spin parallel to the others. "]}, "run_times": ["HSE06 single point, with a search for lower states, in our DFT code, 2 runs (72 atoms): 175 to 205 s each on 8 vCPUs (AMD EPYC, Intel Xeon).", "HSE06 relaxation, with a search for lower states, in our DFT code, 8 runs (72 atoms): 117 to 1,449 s each on 8 vCPUs (AMD EPYC, Intel Xeon).", "HSE06 band edges of the host in our DFT code (8 atoms): 15 s on 16 vCPUs (AMD EPYC).", "HSE06 relaxation of the host's own cell in our DFT code (8 atoms): 34 s on 8 vCPUs (AMD EPYC).", "HSE06 band edges of the host in our DFT code (8 atoms): 35 s on 8 vCPUs (Intel Xeon).", "DD-RSH-CAM single point, with a search for lower states, in our DFT code, 2 runs (72 atoms): 156 to 261 s each on 8 vCPUs (AMD EPYC).", "DD-RSH-CAM relaxation, with a search for lower states, in our DFT code, 8 runs (72 atoms): 179 to 2,948 s each on 8 vCPUs (AMD EPYC, Intel Xeon).", "DD-RSH-CAM band edges of the host in our DFT code (8 atoms): 25 s on 16 vCPUs (AMD EPYC).", "DD-RSH-CAM relaxation of the host's own cell in our DFT code (8 atoms): 42 s on 8 vCPUs (AMD EPYC).", "DD-RSH-CAM band edges of the host in our DFT code (8 atoms): 39 s on 8 vCPUs (AMD EPYC).", "HSE06 single point of a reference in our DFT code, 2 runs (2 atoms): 33 to 66 s each on 8 vCPUs (AMD EPYC, Intel Xeon).", "r²SCAN single point, with a search for lower states, in our DFT code, 5 runs (72 atoms): 29 to 118 s each on 8 vCPUs (AMD EPYC, Intel Xeon).", "r²SCAN single point of a reference in our DFT code, 2 runs (2 atoms): 4 to 10 s each on 8 vCPUs (AMD EPYC, Intel Xeon).", "G₀W₀ of the host in our DFT code (8 atoms): 34 s on 16 vCPUs (Intel Xeon).", "G₀W₀ of a doped supercell in our DFT code, 2 runs (72 atoms): 106 to 120 s each on 16 vCPUs (AMD EPYC, Intel Xeon)."]}